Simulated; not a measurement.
{"formula": "Sr4Ca4Mn7TiO24", "space_group": "Cm", "property": "Bader charges", "method": {"name": "r²SCAN+U (U = 1.7 eV on Mn and 1.4 eV on Ti), with Bader's analysis of the density", "program": "our DFT code", "known_error": "In our tests on over 100 crystals, our DFT code's and VASP's mean charges of an element differed by 0.01 e in the median, and by about 0.3 e at most, in perchlorates, where our DFT code's match a calculation with all the electrons."}, "notes": ["Sites are numbered by element in the order of the structure's list, and are given only where an element's atoms differ by 0.05 e or more.", "A Bader charge is not an oxidation state: in a salt it's usually smaller, and in an alloy it also counts how the atoms share the space.", "Our own script averages the atoms' charges, and gives any maximum of the density on a bond between two like atoms of a non-metal or metalloid to those atoms.", "The remaining notes are on the crystal's structure and ground state.", "In our tests on oxides, the gap in r²SCAN with a U missed measured ones by 0.5 eV on average, and was about as often too wide as too narrow.", "r²SCAN+U can choose the wrong magnetic order, or give one to a crystal that really has none."], "caution": "The crystal's structure or ground state is in some doubt; see the notes after the results.", "structure": {"cell": {"a": 10.749, "b": 10.666, "c": 7.522, "beta": 90.02}, "sites": [["Sr", "2a", 0, 0, 0], ["Sr", "2a", 0.5016, 0, 0.4972], ["Sr", "4b", 0.2523, 0.2518, 0], ["Ca", "2a", 0.0018, 0, 0.4973], ["Ca", "2a", 0.4974, 0, 0.9998], ["Ca", "4b", 0.249, 0.2534, 0.4977], ["Mn", "2a", 0.2514, 0, 0.2506], ["Mn", "2a", 0.7512, 0, 0.251], ["Mn", "2a", 0.7513, 0, 0.7467], ["Mn", "4b", 0.0008, 0.25, 0.2509], ["Mn", "4b", 0.5008, 0.25, 0.7466], ["Ti", "2a", 0.2512, 0, 0.7459], ["O", "2a", 0.2734, 0, 0.4945], ["O", "2a", 0.2294, 0, 0.0032], ["O", "2a", 0.7205, 0, -0.0009], ["O", "2a", 0.781, 0, 0.4987], ["O", "4b", 0.0238, 0.2513, -0.0005], ["O", "4b", 0.1265, 0.1253, 0.2842], ["O", "4b", 0.1242, 0.1271, 0.7182], ["O", "4b", 0.1298, 0.372, 0.7173], ["O", "4b", 0.13, 0.3719, 0.2798], ["O", "4b", 0.38, 0.1222, 0.2208], ["O", "4b", 0.3765, 0.3754, 0.7718], ["O", "4b", 0.3767, 0.3754, 0.2267], ["O", "4b", 0.3812, 0.1245, 0.7728], ["O", "4b", 0.4692, 0.251, 0.4983]], "relaxed_in": "r²SCAN+U (U = 1.7 eV on Mn and 1.4 eV on Ti)", "starting_structure": "a calculated one from the Alexandria database"}, "values": {"mean_charges_e": {"Sr": 1.61, "Ca": 1.62, "Mn": 2.02, "Ti": 2.36, "O": -1.23}, "charges_of_unlike_sites_e": {"O1": -1.24, "O2": -1.27, "O3": -1.22, "O4": -1.2, "O5": -1.22, "O6": -1.22, "O7": -1.27, "O8": -1.22, "O9": -1.22, "O10": -1.22, "O11": -1.21, "O12": -1.22, "O13": -1.26, "O14": -1.2}, "mean_basin_volumes_Å3": {"Sr": 14.3, "Ca": 11.3, "Mn": 6.5, "Ti": 6.5, "O": 11.5}}, "ground_state": {"method": "r²SCAN+U", "program": "our DFT code", "energy_above_hull_meV_per_atom": 38, "magnetic_order": "ferrimagnetic", "kind_of_order_is_decided_in_this_method": false}, "notes_on_the_results": {"notes": ["The remaining notes are on the crystal's structure and ground state.", "The crystal's relaxation moved far from the starting structure.", "The magnetic order is undecided, since the lowest states are too close to rank with confidence.", "In rougher runs, whose k-points may differ, another magnetic order lies only 1.3 meV per Mn above the one that is given, and has a gap in r²SCAN+U that is about 0.3 eV narrower."]}, "run_times": {"this_property": ["Our DFT code, r²SCAN+U single point with Bader charges (40 atoms, 96 k-points, spin-polarised): 3.7 min on 16 vCPUs (Intel Xeon)."]}}